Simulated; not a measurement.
{"formula": "SrAg2PuCl8", "space_group": "P-1", "property": "orbital make-up of the electronic states", "method": {"name": "r²SCAN+U (U = 1 eV on Pu), with Löwdin's projections of the states", "program": "dft", "known_error": "We haven't tested it with a U on an f shell, and without a U another choice of orbitals often changes a share by 10 to 60% of itself, and typically moves a centre by 0.1 eV, or by 0.3 for an early metal's d and 0.7 for a metal's p."}, "notes": ["The DFT code projects the states on free atoms' orbitals, made orthogonal by Löwdin's method, and our own script averages over energy, so counts and shares are approximate.", "A shell's centre is the mean energy of the middle 80% of its filled states, over all its element's atoms, and its marks are the means around their 10% and 90% points. Its count includes its share of the bonds, so a formally empty shell has one too.", "Energies are from the valence-band top, and states are counted down to −12 eV, or −17 for Pu 6d and Cl 3p. A shell may have gaps between its marks, so its centre is a mean and needn't be a level. Weight in a distant band can pull a mark far out, and the centre too.", "The U lowers the filled states of the shell that it acts on and raises the empty ones, so these figures depend on its size.", "In reality the 5f states of Pu are much changed by spin–orbit coupling and by correlation, which are left out, so their figures are only a rough guide.", "The shares of the highest filled and the lowest empty state are means over any states that are degenerate with them. Those within 0.3 eV can differ, since a flatter band nearby can outweigh that state.", "The rest of the states lies in shells that aren't named, such as most elements' outer s, or in no orbital, as between the atoms. Most metals' empty p shells aren't projected on, so their neighbours' counts and shares take in part of that weight.", "The empty d shell of Sr is projected on for the shares, and not for the counts.", "The d shells of Sr and Pu are wide enough to take in part of the neighbours' states, so their weight in the filled states can be too high.", "The remaining notes are on the crystal's structure and ground state.", "r²SCAN+U can choose the wrong magnetic order, or give one to a crystal that really has none."], "caution": "The crystal's structure or ground state is in some doubt; see the notes after the results.", "values": {"filled_shells": {"Ag 4d": {"electrons_per_atom": 9.9, "centre_eV": -1.74, "lower_mark_eV": -3.3, "upper_mark_eV": -0.5}, "Pu 6d": {"electrons_per_atom": 2.1, "centre_eV": null, "lower_mark_eV": null, "upper_mark_eV": -2.2}, "Pu 5f": {"electrons_per_atom": 4.9, "centre_eV": -2.47, "lower_mark_eV": -3.4, "upper_mark_eV": -1.2}, "Cl 3p": {"electrons_per_atom": 5.5, "centre_eV": -2.59, "lower_mark_eV": -3.9, "upper_mark_eV": -1.0}}, "shares_within_0.3_eV_of_the_valence_band_top_percent": {"Ag 4d": 46, "Cl 3p": 45, "Pu 5f": 4, "Sr 4d": 1, "Pu 6d": 1, "the rest": 3}, "shares_within_0.3_eV_of_the_conduction_band_bottom_percent": {"Pu 5f": 81, "Cl 3p": 14, "Ag 4d": 3, "the rest": 2}, "shares_of_the_highest_filled_state_percent": {"Cl 3p": 44, "Ag 4d": 41, "Pu 5f": 14, "the rest": 2}, "shares_of_the_lowest_empty_state_percent": {"Pu 5f": 87, "Cl 3p": 8, "Ag 4d": 2, "the rest": 2}}, "structure": {"cell": {"a": 6.263, "b": 6.431, "c": 8.539, "alpha": 91.74, "beta": 92.88, "gamma": 91.2}, "sites": [["Ag", "2i", 0.4664, 0.4762, 0.7651], ["Sr", "1a", 0, 0, 0], ["Pu", "1b", 0, 0, 0.5], ["Cl", "2i", 0.2177, 0.8263, 0.2771], ["Cl", "2i", 0.2344, 0.8442, 0.7317], ["Cl", "2i", 0.2644, 0.3219, 0.5128], ["Cl", "2i", 0.276, 0.3495, 0.02]], "relaxed_in": "r²SCAN+U (U = 1 eV on Pu)", "starting_structure": "a calculated one from the Alexandria database"}, "ground_state": {"method": "r²SCAN+U", "program": "dft", "energy_above_hull_meV_per_atom": 43, "magnetic_order": "antiferromagnetic", "kind_of_order_is_decided_in_this_method": false}, "notes_on_the_results": {"notes": ["Part of Pu 6d lies far down, among the s bands, which pull its lower mark down to −15.0 eV, and can pull its centre too, which comes out at −6.03 eV, so neither is given as a value.", "The remaining notes are on the crystal's structure and ground state.", "The ground state's moments on plutonium are the spins alone, without the orbital moments that spin–orbit coupling brings. The real moments on plutonium, and their order, may be quite different, or they may vanish.", "The magnetic order is undecided, since the lowest states are too close to rank with confidence.", "The gap depends on the order: in r²SCAN+U and on the same k-points, another state, with a net moment of 4.0 μB per formula unit, has a gap that is 0.06 eV narrower.", "The electrons with a U may settle in several states, and this is the lowest that a search found in this cell."]}, "run_times": {"this_property": ["r²SCAN+U single point with density of states, 2 runs (24 atoms, 45 k-points, 324-point k-mesh for the density of states, spin-polarised): 5.0 to 6.1 min each on 16 vCPUs (Intel Xeon).", "Of these, the runs added for the analysis of the shells (methods run: r²SCAN+U) used 97 vCPU-minutes.", "Of these, the runs added for the analysis of the band edges (methods run: r²SCAN+U) used 80 vCPU-minutes.", "A calculation may also rest on runs that weren't added for it."]}}